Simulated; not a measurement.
{"formula": "TlCeAlS4", "space_group": "P2_1/m", "property": "Bader charges", "method": {"name": "r²SCAN+rVV10, with Bader's analysis of the density", "program": "our DFT code", "known_error": "In our tests on over 100 crystals, our DFT code's and VASP's mean charges of an element differed by 0.01 e in the median, and by about 0.3 e at most, in perchlorates, where our DFT code's match a calculation with all the electrons."}, "notes": ["A Bader charge is not an oxidation state: in a salt it's usually smaller, and in an alloy it also counts how the atoms share the space.", "Our own script averages the atoms' charges, and gives any maximum of the density on a bond between two like atoms of a non-metal or metalloid to those atoms.", "The values leave out spin–orbit coupling.", "The remaining notes are on the crystal's structure and ground state.", "r²SCAN leaves the 4f electron of trivalent Ce at the Fermi level, which can make an insulator a metal. A partly filled 4f shell has several states in r²SCAN, and a calculation can end in one that is up to 0.1 eV per atom above the lowest.", "Without spin–orbit coupling, a narrow gap in r²SCAN+rVV10 of a compound of Sb, Te, Hg or Tl can be too wide as well as too narrow."], "caution": "The crystal's structure or ground state is in some doubt; see the notes after the results.", "values": {"mean_charges_e": {"Tl": 0.7, "Ce": 1.98, "Al": 2.34, "S": -1.26}, "mean_basin_volumes_Å3": {"Tl": 30.3, "Ce": 18.6, "Al": 4.8, "S": 29.6}}, "structure": {"cell": {"a": 6.506, "b": 6.466, "c": 8.646, "beta": 108.77}, "sites": [["Tl", "2e", 0.2364, 0.25, 0.4387], ["Ce", "2e", 0.2658, 0.25, 0.9438], ["Al", "2e", 0.7212, 0.25, 0.8195], ["S", "2e", 0.9245, 0.25, 0.6581], ["S", "2e", 0.9396, 0.25, 0.0797], ["S", "4f", 0.4851, 0.5096, 0.7889]], "relaxed_in": "r²SCAN+rVV10", "starting_structure": "a calculated one from the Alexandria database"}, "ground_state": {"method": "r²SCAN+rVV10", "program": "our DFT code", "energy_above_hull_meV_per_atom": 82, "magnetic_order": "none"}, "notes_on_the_results": {"notes": ["The remaining notes are on the crystal's structure and ground state.", "Its Ce comes out tetravalent, with no moment, which is doubtful in a compound without N, O, F or Cl: in our tests Ce was trivalent in all 30 such compounds that had a gap and a measured structure, though most of their formulas ask for that. So the real crystal, if it exists, may have moments on Ce, and then a narrower gap or none, whatever the method's usual error."]}, "run_times": {"this_property": ["Our DFT code, r²SCAN+rVV10 single point with Bader charges (14 atoms, 120 k-points): 27 s on 16 vCPUs (Intel Xeon)."]}}